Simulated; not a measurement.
{"formula": "CoNbTe2", "space_group": "P2_1/c", "property": "magnetic ordering temperature, exchange couplings and magnons", "method": {"name": "r²SCAN linear response, with a classical Monte Carlo", "program": "The DFT code and UppASD 6.0.2"}, "notes": ["The spins are turned slightly, with all the electrons free to relax, and the energy is mapped on E = −Σ J e·e over pairs of unit vectors, so a positive J favours parallel spins.", "The model leaves out anisotropy, which can hold a collinear order against a small gain.", "The Curie–Weiss temperature is much rougher than an ordering temperature, and can have the wrong sign where couplings compete.", "A coupling's neighbours are the number of such pairs that an atom of its first site has, on average.", "The values leave out spin–orbit coupling.", "The remaining notes are on the crystal's structure and ground state.", "A real form can lie above another if it is made at high pressure or temperature. DFT can also misrank two forms, as r²SCAN puts rutile above anatase, and hcp Co above bcc.", "r²SCAN+rVV10 can give a metal moments that are too large, or that the real one lacks, and can choose the wrong order."], "caution": "Some of these results are doubtful; see the notes after them.", "structure": {"cell": {"a": 8.267, "b": 6.293, "c": 7.872, "beta": 117.22}, "sites": [["Co", "4e", 0.1122, 0.1487, 0.0575], ["Nb", "4e", 0.0139, 0.5166, 0.8052], ["Te", "4e", 0.2239, 0.7438, 0.634], ["Te", "4e", 0.3167, 0.2489, 0.9085]], "relaxed_in": "r²SCAN+rVV10", "starting_structure": "a measured one from the Crystallography Open Database"}, "values": {"neel_temperature_K": null, "mean_field_temperature_K": null, "curie_weiss_temperature_K": 226, "model_keeps_the_order": false, "magnon_bandwidth_meV": null, "mean_spins_with_what_they_induce_μB": {"Co": 1.18}, "chief_couplings": [{"pair": "Co–Co", "distance_Å": 2.5, "neighbours": 1, "spins": "parallel", "J_meV": 72.0}, {"pair": "Co–Co", "distance_Å": 4.14, "neighbours": 2, "spins": "opposed", "J_meV": 3.8}, {"pair": "Co–Co", "distance_Å": 4.72, "neighbours": 1, "spins": "parallel", "J_meV": -13.3}, {"pair": "Co–Co", "distance_Å": 5.34, "neighbours": 2, "spins": "opposed", "J_meV": -9.5}, {"pair": "Co–Co", "distance_Å": 6.29, "neighbours": 2, "spins": "parallel", "J_meV": 4.0}, {"pair": "Co–Co", "distance_Å": 6.38, "neighbours": 2, "spins": "opposed", "J_meV": 4.4}, {"pair": "Co–Co", "distance_Å": 8.53, "neighbours": 2, "spins": "opposed", "J_meV": -4.8}, {"pair": "Co–Co", "distance_Å": 10.85, "neighbours": 1, "spins": "parallel", "J_meV": 2.2}, {"pair": "Co–Co", "distance_Å": 10.85, "neighbours": 1, "spins": "parallel", "J_meV": 0.1}]}, "ground_state": {"method": "r²SCAN+rVV10", "program": "dft", "energy_above_hull_meV_per_atom": 76, "magnetic_order": "antiferromagnetic"}, "notes_on_the_results": {"notes": ["In this calculation it is a metal.", "All of one atom's couplings add up to: Co +80.4 meV. In such a sum each counts as positive where it favours this order. The model fades them out between 12 and 24 Å, and each sum is of the faded ones, though the chief couplings are given whole. In the model, parallel spins lie 11 meV per spin above this order, with the structure held.", "Cooled in UppASD, the model ends in a spiral or canted state, 6.1 meV per spin below this order. That gain is 13.2% of the cooled state's energy. In that state the Co–Co pairs at 4.72 Å that are parallel in this order have a mean cosine of −0.78, and the Co–Co pairs at 5.34 Å that are opposed in this order have a mean cosine of +0.38.", "In a classical Monte Carlo (UppASD) the cooled state orders at 93 K, against 358 K in mean field. Since that state isn't the collinear order that was calculated, neither of its temperatures is given as a value. Couplings from small turns may not hold so far from the calculated order, so they suggest only that turning some spins would lower it. In one direction its order has next to no stiffness, since its layers or chains are hardly coupled or since couplings cancel, and a lone layer or chain of such spins never quite orders. So the Monte Carlo's figure is only an estimate: the temperature at which the order spreads across the finite sample that was simulated, or across one of its layers. Whether and where the real crystal orders would depend on its anisotropy and on quantum fluctuations, which are left out.", "The response is on a k-mesh of 300 points, with a smearing of 0.1 eV.", "A metal's distant couplings converge slowly. In our test on 142 metals of up to 16 atoms, by the force theorem, a k-mesh 1.5 times as fine, with the couplings faded out by 36 Å, changed the mean-field temperature by a median 1%. It changed those stiffnesses and magnon speeds that we would give as values by a median 3%, and one in ten by over 14%, and it reversed the order's stability against small turns in 9 of the metals.", "The remaining notes are on the crystal's structure and ground state.", "The crystal lies 76 meV per atom above another structure of this formula, one built by analogy with a form of CoTaTe₂, in space group P3m1."]}, "run_times": {"this_property": ["r²SCAN single point (16 atoms, 48 k-points, spin-polarised, light settings): 11 s on 16 vCPUs (AMD EPYC).", "r²SCAN single point with exchange couplings (16 atoms, 300 k-points, spin-polarised): 3.8 min on 60 vCPUs (Intel Xeon).", "UppASD, classical Heisenberg Monte Carlo temperature scan with the model's ground state (4 spins and 1,262 couplings per cell, supercells of some thousands of spins): 14 min on 2 vCPUs (AMD EPYC).", "Together these used 4.3 vCPU-hours."]}}